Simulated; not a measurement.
{"subject": "Diffusion of one Zr adatom on Ru(0001)", "series": ["Adatoms on Ru(0001), in which the adatom changes", "Zr adatoms on metals' close-packed faces, in which the substrate's metal changes"], "substrate": "The cell has Ru₆₄ and one adatom, in 10.79 × 10.79 Å at 60°, and is 21.9 Å high. It was cut from the hcp crystal (a = 2.697 Å in r²SCAN+rVV10, and r²SCAN+rVV10's c/a of 1.577), with close-packed rows along x, and its lowest 32 atoms are held. The clean slab was relaxed in each semilocal method, also from one random shake, which found nothing lower by over 0.02 eV. No other reconstruction was tried, whatever the real face does.", "method": {"r²SCAN+rVV10": "Plane-wave PAW in the DFT code, with a cutoff of 450 eV (the middle of a smooth one), 3 × 3 k-points centred on Γ, Gaussian smearing of 0.15 eV extrapolated to zero, and a dipole correction. Sites and saddles were run without spin, unless a test of each found a lower magnetic state. Each site and saddle is converged to 0.03 eV/Å on DFT's own forces, and each saddle's DFT curvature along its path is negative or nearly zero, unless a doubt says otherwise. Forces had an SCF tolerance of 1e-6 eV an atom, which is looser than the default. Each energy had the default, and the program's search for lower electronic states.", "PBEsol": "Converged in the same way at its own lattice constant (-0.2%), with a cutoff of 420 eV. Its points began at r²SCAN+rVV10's, and it had no search of its own for other sites or paths.", "RPBE": "Converged in the same way at its own lattice constant (+1.4%), with a cutoff of 420 eV. Its points began at r²SCAN+rVV10's, and it had no search of its own for other sites or paths.", "search": "The learned potential PET-MAD-S v1.6.0 and then PET-OMAD-S v1.0.0, corrected to this case's 11 r²SCAN+rVV10 points, proposed the structures. From 6 unlike places it found 2 sites and traced 2 paths between sites, and 1 exchange with one surface atom, of which DFT followed the lowest if it came within about 0.6 eV of the hops. Every energy here is DFT's, but which sites a saddle joins, and the stability of each point in other directions, rest on that corrected potential. An exchange that DFT didn't follow can still end far below the adatom's lowest site.", "left_out": "The energies have no zero-point or thermal part, and no spin–orbit coupling. The cell is neutral, and the surface has no defects but those named."}, "known_errors": ["Against 87 measured barriers on flat faces, mostly of metals, r²SCAN+rVV10's median error is 26% (0.08 eV), more often too high than too low, which misses our mark of 20%. Between cases that share an adatom or a substrate and differ by over 0.1 eV, it has the right order in 169 of 186 pairs, with a mean error of 47% of the mean difference. The measurements have errors too, and those of different laboratories sometimes differ severalfold. On the 67 that all three have, the median errors are 25% in r²SCAN+rVV10, 26% in PBEsol and 19% in RPBE.", "Against 26 measured adsorption energies of metal atoms, nearly all on metals, r²SCAN+rVV10's median error is 26% (0.53 eV; always guessing the measured median gives 15%), and it binds too strongly in 21. That misses our mark of 10%.", "A harder search from other starts, begun on another potential, was made for 24 random cases of this sort. It changed none of 31 barriers by over 0.03 eV, and 2 more had a value in only one of the searches. Rearranged structures are only met by chance, and it met one over 0.1 eV below the usual search's lowest in 1 of those cases. In one its lowest site was 1.6 eV (20%) higher.", "In 15 random cases on flat metals, two more layers with a finer k-mesh and more vacuum changed barriers by a mean of 0.01 eV (2% of their mean size) and at most 0.03 eV, and adsorption energies by a mean of 0.04 eV (1% or less of their mean size) and at most 0.14 eV. In 1 case the larger cell gave no barrier. In one more the two cells' lowest sites were unlike structures, 2.8 eV apart.", "In 11 random cases on flat metals, a wider cell changed barriers by a mean of 0.01 eV (3% of their mean size) and at most 0.07 eV, and adsorption energies by a mean of 0.04 eV (1% of their mean size) and at most 0.11 eV. In one more the two cells' lowest sites were unlike structures, 1.1 eV apart."], "meanings": "An adsorption energy is from the clean slab and the free atom, and is negative where the atom binds. A barrier for hopping is the highest saddle on the lowest route that was found from the adatom's lowest site to a copy of it, less that site's energy. A structure counts as rearranged, and not as a site, if an atom of the slab has left its place, or if the adatom lies over 2 Å below where it would touch the slab from above (by covalent radii).", "doubts": ["Some of these results are doubtful; see the notes after them."], "energies_eV": {"barrier for hopping, in the easiest direction": {"r²SCAN+rVV10": 0.398, "PBEsol": 0.386, "RPBE": 0.361}, "adsorption energy": {"r²SCAN+rVV10": -7.139, "PBEsol": -7.839, "RPBE": -6.591}}, "agreement_between_methods": ["The barrier for hopping spans 0.037 eV among these 3 methods, or 10% of their mean size.", "The adsorption energy spans 1.248 eV among these 3 methods, or 17% of their mean size.", "They agree on the sign of each energy that more than one of them gives."], "rates_per_second": {"about": "At 25, 100, 250 and 400 °C, for crossing one copy of that saddle from the site that its barrier counts from, by transition-state theory with no tunnelling or recrossing. Every method takes r²SCAN+rVV10's prefactors, which treat the adatom alone, on a held slab, as a quantum harmonic oscillator. The prefactors haven't been checked against measurements, and an error of 0.1 eV in a barrier changes a rate 49-fold at 25 °C and 5.6-fold at 400 °C.", "hopping, in the easiest direction": {"prefactor": "2.5e12, 2.5e12, 2.4e12, 2.4e12 (from vibrations of 2.7, 2.7 and 6.9 THz at the site, and 2.9 and 6.7 THz across the saddle)", "r²SCAN+rVV10": "4.6e5, 1.0e7, 3.6e8, 2.6e9", "PBEsol": "7.4e5, 1.5e7, 4.7e8, 3.2e9", "RPBE": "1.9e6, 3.3e7, 8.2e8, 4.9e9", "fastest_over_slowest": "4.2, 3.2, 2.3, 1.9"}}, "routes_in_r²SCAN+rVV10": {"barrier for hopping, in the easiest direction": "Routes of this height span the whole plane. On the corrected potential one of them has 2 moves, of 1.6 and 1.6 Å, and advances by (2.7, 0.0) Å."}, "sites_and_saddles_in_r²SCAN+rVV10": {"lowest site": {"place": "an hcp hollow (above an atom of the second layer)", "nearest_neighbours_A": "3 Ru at 2.50", "height_over_the_clean_slab's_outermost_atom_A": 1.92, "most_displaced_atom_of_the_slab": "Ru, by 0.11 Å", "adatom's_Bader_charge_e": 1.22, "adatom's_Hirshfeld_moment_muB": 0.0, "change_in_the_work_function_eV": -1.05, "atoms_around_the_adatom_A": "Zr 0.00 0.00 0.00; Ru 0.00 1.65 -1.87; Ru -1.43 -0.83 -1.87; Ru 1.43 -0.83 -1.87; Ru -2.70 1.56 -1.90; Ru 2.70 1.56 -1.90; Ru 0.00 -3.12 -1.90; Ru 0.00 0.00 -3.99"}, "saddle of the hop": {"energy_over_the_lowest_site_eV": 0.398, "place": "0.3 Å from a bridge", "nearest_neighbours_A": "2 Ru at 2.42, 1 Ru at 2.76", "height_over_the_clean_slab's_outermost_atom_A": 1.95, "most_displaced_atom_of_the_slab": "Ru, by 0.11 Å", "adatom's_Bader_charge_e": 1.22, "adatom's_Hirshfeld_moment_muB": 0.0, "change_in_the_work_function_eV": -1.06, "adatom's_rough_share_of_the_motion_along_the_path": 0.96, "atoms_around_the_adatom_A": "Zr 0.00 0.00 0.00; Ru 1.01 1.09 -1.91; Ru -0.44 -1.42 -1.91; Ru -1.76 1.02 -1.87; Ru 2.32 -1.34 -1.90; Ru -0.39 3.33 -1.93; Ru -3.08 -1.33 -1.93; Ru 0.96 -0.55 -4.01"}, "other site 1": {"energy_over_the_lowest_site_eV": 0.372, "place": "an fcc hollow (above no atom of the second layer)", "nearest_neighbours_A": "3 Ru at 2.50", "height_over_the_clean_slab's_outermost_atom_A": 1.95, "most_displaced_atom_of_the_slab": "Ru, by 0.09 Å", "adatom's_Bader_charge_e": 1.23, "adatom's_Hirshfeld_moment_muB": 0.0, "change_in_the_work_function_eV": -1.06, "atoms_around_the_adatom_A": "Zr 0.00 0.00 0.00; Ru 0.00 -1.63 -1.90; Ru 1.41 0.82 -1.90; Ru -1.41 0.82 -1.90; Ru 2.70 -1.56 -1.93; Ru -2.70 -1.56 -1.93; Ru 0.00 3.12 -1.93"}}, "clean_surface": {"work_function_eV": {"r²SCAN+rVV10": 5.15, "PBEsol": 5.18, "RPBE": 4.85}, "top_layer's_d_band_centre_from_the_Fermi_level_eV": {"r²SCAN+rVV10": {"Ru": -1.57}}}, "free_atom": {"moment_muB": {"r²SCAN+rVV10": 4.0, "PBEsol": 4.0, "RPBE": 2.0}, "note": "Each is that method's lowest state, while the real atom has 2 unpaired electrons (by ASE's table)."}, "notes_on_the_results": {"doubts": ["For the saddle of the hop and other site 1, the program warned in r²SCAN+rVV10 that it couldn't rule out a lower magnetic state."]}, "run_times": ["r²SCAN+rVV10 relaxation of a bulk metal in the DFT code (2 atoms): 12 s on 8 vCPUs (AMD EPYC).", "r²SCAN+rVV10 relaxation of a clean slab (64 atoms): 898 s on 16 vCPUs (AMD EPYC).", "search for sites and paths on the learned potential PET-MAD-S v1.6.0 (65 atoms): 207 s on 8 vCPUs (AMD EPYC).", "r²SCAN+rVV10 single points that steer the search in the DFT code, 2 runs (65 atoms): 341 to 500 s each on 16 vCPUs (AMD EPYC 9755, Intel Xeon Platinum 8488C).", "search for sites and paths on the learned potential PET-OMAD-S v1.0.0, corrected to the DFT points so far, 3 runs (65 atoms): 92 to 217 s each on 8 vCPUs (AMD EPYC).", "r²SCAN+rVV10 points that settle a minimum, and its search for lower states, in the DFT code, 2 runs (65 atoms): 939 to 1,616 s each on 16 vCPUs (AMD EPYC, Intel Xeon).", "r²SCAN+rVV10 points that settle a saddle, and its search for lower states, in the DFT code (65 atoms): 2,057 s on 16 vCPUs (AMD EPYC).", "r²SCAN+rVV10 single point of a clean slab, with the search for lower states, in the DFT code (64 atoms): 752 s on 16 vCPUs (AMD EPYC).", "r²SCAN+rVV10 states of a free atom in the DFT code (1 atoms): 291 s on 8 vCPUs (AMD EPYC).", "r²SCAN+rVV10 single points for the adatom's vibrations in the DFT code, 2 runs (65 atoms): 328 to 521 s each on 16 vCPUs (AMD EPYC 9755).", "PBEsol relaxation of a bulk metal in the DFT code (2 atoms): 8 s on 8 vCPUs (AMD EPYC).", "PBEsol relaxation of a clean slab, 2 runs (64 atoms): 13 to 207 s each on 16 vCPUs (AMD EPYC).", "PBEsol single point of a clean slab, with the search for lower states, in the DFT code (64 atoms): 151 s on 16 vCPUs (AMD EPYC).", "PBEsol states of a free atom in the DFT code (1 atoms): 100 s on 8 vCPUs (AMD EPYC).", "PBEsol points that settle a minimum, and its search for lower states, in the DFT code (65 atoms): 419 s on 16 vCPUs (Intel Xeon).", "PBEsol points that settle a saddle, and its search for lower states, in the DFT code (65 atoms): 345 s on 16 vCPUs (AMD EPYC).", "RPBE relaxation of a bulk metal in the DFT code (2 atoms): 8 s on 8 vCPUs (AMD EPYC).", "RPBE relaxation of a clean slab, 2 runs (64 atoms): 14 to 187 s each on 16 vCPUs (AMD EPYC).", "RPBE single point of a clean slab, with the search for lower states, in the DFT code (64 atoms): 196 s on 16 vCPUs (AMD EPYC).", "RPBE states of a free atom in the DFT code (1 atoms): 22 s on 8 vCPUs (AMD EPYC).", "RPBE points that settle a minimum, and its search for lower states, in the DFT code (65 atoms): 694 s on 16 vCPUs (Intel Xeon).", "RPBE points that settle a saddle, and its search for lower states, in the DFT code (65 atoms): 586 s on 16 vCPUs (Intel Xeon)."]}